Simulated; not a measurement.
{"reaction": "Nb(NtBu)(NMe2)3 → Nb(NtBu)H(NMe2)2 + MeN=CH2", "what": "β-Hydride elimination from NMe2 in (tert-butylimido)tris(dimethylamido)niobium, in the gas", "ligands": {"NtBu": "tert-butylimido", "NMe2": "dimethylamido"}, "about": "Each species is calculated as one uncharged molecule in vacuum, in its lowest form found, whatever its form in a real solid, liquid or vapour. Molecules are chosen to fill series, and some have never been made.", "series": ["β-Hydride elimination from NMe2 in M(NtBu)(NMe2)3, in the gas", "β-Hydride elimination from X in Nb(NtBu)X3, in the gas"], "method": {"program": "The DFT code, in Gaussian basis sets, with all electrons and scalar relativity (X2C).", "structures": "Shapes, conformers and spins were searched with the learned potential OrbMol-v2. The lowest few of each spin were then relaxed in PBE0-D3(BJ), which also gave the harmonic vibrations. That used x2c-TZVPPall on C and H, and the energies' basis on other atoms.", "energies": "Single points on those structures, each with a search for lower electronic states, in x2c-TZVPPall (quadruple zeta from K on) with added diffuse functions, and with no counterpoise correction. Open shells are unrestricted, and so is a singlet where that lowers it. Each species has the spin that is lowest in ωB97M-V, which is the main method. ωB97M(2) is a double hybrid.", "CCSD(T)": "On restricted Hartree–Fock orbitals, in x2c-TZVPPall, plus MP2's change on going to x2c-QZVPPall with added diffuse functions. Hf to Hg instead have cc-pwCVTZ-PP and cc-pwCVQZ-PP, with core potentials. The valence is correlated, with any shells just under it, and the rest is frozen. It isn't extrapolated to a complete basis.", "thermal_terms": "An ideal gas at 1 bar, of rigid rotors with PBE0-D3(BJ)'s unscaled harmonic vibrations. The entropy of modes under about 100 cm⁻¹ is damped by Grimme's formula. Only one conformer counts, so entropies and free energies of floppy molecules are rough. All the methods share these terms, and the spin–orbit shift.", "charges_and_bond_orders": "Intrinsic charges and spin populations come from the DFT code's own form of intrinsic atomic orbitals, and bond orders are Wiberg–Mayer indices in similar orbitals.", "spin_orbit_coupling": "Its shift is that of self-consistent two-component PBE0, in a triple-zeta basis with spin–orbit core potentials on heavy atoms. A light degenerate radical has its first-order lowering instead, and a free F, Cl or Br atom has its hydride's shift plus that lowering (an atom's from the DFT code's built-in PBE atom)."}, "check_against_measurements": "This kind of step is unchecked, as the check had no such case. On 16 measured enthalpies of reductive elimination (of H2, CH4, SiH4 or a halogen, mostly from groups 13 and 14), ωB97M-V is off by a mean of 11 kJ/mol (3.7%), and passes the marks that were set beforehand.", "check_of_the_search": "Of 139 random reactions that were searched again, with 2.5 times the effort and other random starts, 0 of 263 species and 2 of 32 saddles came out over 4 kJ/mol lower. The largest fall in a barrier was 41 kJ/mol (13%). The reaction enthalpies moved by a mean of 0.1 kJ/mol (0.04%). That leaves out 1 whose repeat hadn't ended.", "products_less_reactants": {"enthalpy_at_298_K_kJ_per_mol": {"ωB97M-V": 177.4, "PBE0-D3(BJ)": 191.5, "r²SCAN-D4": 187.0, "ωB97M(2)": 180.9, "CCSD(T)": 177.6}, "agreement": "The 5 values agree on its sign. They span 14 kJ/mol, or 8% of ωB97M-V's.", "its_parts_kJ_per_mol": {"ωB97M-V electronic energy": 195.0, "spin–orbit shift": 0.0, "PBE0-D3(BJ) zero-point energy": -18.2, "heating to 298 K": 0.7}, "PBE0-D3(BJ)_entropy_at_298_K_J_per_mol_K": 187, "ωB97M-V_Gibbs_energy_at_1_bar_kJ_per_mol": {"298 K": 122, "500 K": 82, "700 K": 43}, "D3(BJ)_dispersion's_part_of_PBE0's_value_kJ_per_mol": 20.5}, "barrier": {"path": "One step, in the reactant's spin, in which a hydrogen moves from the ligand's β carbon to the centre, through a four-membered ring. No other mechanism was searched, and one may be faster.", "search": "It's the lowest found in 48 tries with the learned potential OrbMol-v2, refined in PBE0-D3(BJ). It was followed downhill to both sides in PBE0-D3(BJ) too.", "check_against_measurements": "This reaction counts as unchecked, as the check had too few cases like it. A check on 9 measured activation energies (of β-hydride elimination from alkyls of B, Al and Ga, and of the decay of SiH4, Si2H6 and GeH4) missed its marks, as only 5 gave a saddle in PBE0. With ωB97M-V added for such saddles, 9 of the same cases give one, and ωB97M-V is off by a mean of 10 kJ/mol (6.3%), and most on Si2H6, whose saddle lies under its products. Its changes between like molecules are 83% off, and too few are clear for a verdict.", "notes": ["In enthalpy the saddle lies below the separate products, so parting those takes more than this barrier."], "from_the_separate_reactants_to_the_saddle_without_tunnelling": {"enthalpy_at_298_K_kJ_per_mol": {"ωB97M-V": 175.3, "PBE0-D3(BJ)": 187.1, "r²SCAN-D4": 176.5, "ωB97M(2)": 175.0, "CCSD(T)": 171.7}, "agreement": "The 5 values agree on its sign. They span 15 kJ/mol, or 9% of ωB97M-V's.", "its_parts_kJ_per_mol": {"ωB97M-V electronic energy": 189.3, "spin–orbit shift": 0.0, "PBE0-D3(BJ) zero-point energy": -11.8, "heating to 298 K": -2.3}, "PBE0-D3(BJ)_entropy_at_298_K_J_per_mol_K": -4, "ωB97M-V_Gibbs_energy_at_1_bar_kJ_per_mol": {"298 K": 177, "500 K": 176, "700 K": 176}, "D3(BJ)_dispersion's_part_of_PBE0's_value_kJ_per_mol": -4.1}, "saddle_in_PBE0-D3(BJ)": {"imaginary_wavenumber_cm⁻¹": 129, "breaking": [{"bond": "C–H", "length_Å": 2.137, "order": 0.12}, {"bond": "Nb–N", "length_Å": 2.465, "order": 0.24}], "forming": [{"bond": "Nb–H", "length_Å": 1.869, "order": 0.59}], "moving_hydrogen's_intrinsic_charge_e": -0.34, "centre's_intrinsic_charge_e": 1.25, "atoms_Å": "Nb 0.000 0.000 0.000; C 1.586 -3.515 -0.797; C 0.325 -2.847 -1.344; C 0.523 -2.498 -2.819; C -0.869 -3.787 -1.187; N 0.076 -1.650 -0.594; H 1.456 -3.765 0.258; H 1.804 -4.434 -1.344; H 2.442 -2.844 -0.895; H -0.360 -1.986 -3.205; H 1.381 -1.835 -2.938; H 0.693 -3.398 -3.414; H -1.037 -4.013 -0.133; H -1.772 -3.324 -1.589; H -0.696 -4.723 -1.722; C 2.479 -0.384 1.158; N 2.449 0.277 0.065; C 2.987 1.620 0.091; H 2.159 -1.420 1.165; H 2.921 0.012 2.078; H 0.483 0.021 1.806; H 3.447 1.868 1.054; H 2.191 2.335 -0.128; H 3.737 1.719 -0.695; C -0.842 2.425 -1.713; N 0.177 1.441 -1.437; C 1.109 1.374 -2.536; H -0.403 3.425 -1.846; H -1.394 2.193 -2.637; H -1.570 2.489 -0.905; H 0.602 1.116 -3.478; H 1.610 2.341 -2.699; H 1.876 0.623 -2.352; C -2.944 -0.779 0.572; N -1.870 0.181 0.588; C -2.221 1.364 1.337; H -3.839 -0.357 0.095; H -3.225 -1.075 1.592; H -2.643 -1.668 0.023; H -3.066 1.894 0.877; H -2.501 1.111 2.367; H -1.380 2.063 1.392"}}, "rates": {"method": "Transition-state theory for this one path, with no tunnelling or recrossing. It's capped where the step or its reverse would outrun the collisions of hard spheres 5 Å across. It's the forward rate alone, in the high-pressure limit, so a small molecule at a reactor's pressure can be far slower, and a surface far faster. The rates aren't checked against measurements, and an error of 10 kJ/mol changes one 8-fold at 300 °C. The methods share their entropies, whose error can be tenfold too, and isn't in the spread.", "200 °C": {"log10_of_the_rate_per_s": {"ωB97M-V": -6.5, "PBE0-D3(BJ)": -7.8, "r²SCAN-D4": -6.6, "ωB97M(2)": -6.4, "CCSD(T)": -6.1}, "spread_across_methods_in_powers_of_ten": 1.7, "in_ωB97M-V": {"set_by": "the saddle", "ΔH_kJ_per_mol": 175, "log10_of_the_prefactor_of_exp(−ΔH/RT)_per_s": 12.8}}, "300 °C": {"log10_of_the_rate_per_s": {"ωB97M-V": -3.0, "PBE0-D3(BJ)": -4.1, "r²SCAN-D4": -3.1, "ωB97M(2)": -2.9, "CCSD(T)": -2.7}, "spread_across_methods_in_powers_of_ten": 1.4, "in_ωB97M-V": {"set_by": "the saddle", "ΔH_kJ_per_mol": 175, "log10_of_the_prefactor_of_exp(−ΔH/RT)_per_s": 12.9}}, "400 °C": {"log10_of_the_rate_per_s": {"ωB97M-V": -0.5, "PBE0-D3(BJ)": -1.4, "r²SCAN-D4": -0.6, "ωB97M(2)": -0.5, "CCSD(T)": -0.2}, "spread_across_methods_in_powers_of_ten": 1.2, "in_ωB97M-V": {"set_by": "the saddle", "ΔH_kJ_per_mol": 174, "log10_of_the_prefactor_of_exp(−ΔH/RT)_per_s": 13.0}}}, "species": [{"species": "Nb(NtBu)(NMe2)3", "name": "(tert-butylimido)tris(dimethylamido)niobium", "formula": "C10H27N4Nb", "spin": "singlet", "starts_relaxed": {"by the learned potential": 40, "by DFT, until clearly higher": 2}, "in_PBE0-D3(BJ)": {"bonds_to_the_centre": [{"ligand": "NtBu", "count": 1, "distances_Å": {"Nb–N": 1.755}, "bond_order": 2.07, "relaxed_force_constant_N_per_m": 689, "ligand's_intrinsic_charge_e": -0.38}, {"ligand": "NMe2", "count": 3, "distances_Å": {"Nb–N": 2.001}, "bond_order": 0.9, "relaxed_force_constant_N_per_m": 301, "ligand's_intrinsic_charge_e": -0.33}], "angles_degrees": {"N–Nb–N": [108, 111]}, "centre's_charge_e": {"intrinsic": 1.36, "Bader": 2.41}, "dipole_moment_D": 0.88, "highest_filled_level_eV": -5.56, "orbital_gap_eV": 5.28, "zero_point_energy_kJ_per_mol": 974.9, "entropy_at_298_K_J_per_mol_K": 638, "strongest_harmonic_infrared_bands_[cm⁻¹,km/mol]": [[989, 373], [1290, 239], [1321, 358], [2968, 674], [3004, 242]], "atoms_Å": "Nb 0.000 0.000 0.000; C -1.075 -3.695 -0.956; C 0.241 -2.952 -1.180; C 1.375 -3.687 -0.467; C 0.539 -2.874 -2.677; N 0.132 -1.625 -0.650; H -1.893 -3.177 -1.459; H -1.017 -4.713 -1.348; H -1.304 -3.747 0.110; H 2.319 -3.159 -0.611; H 1.173 -3.748 0.603; H 1.484 -4.702 -0.857; H -0.259 -2.340 -3.195; H 1.478 -2.343 -2.849; H 0.624 -3.874 -3.108; C 2.570 -0.579 1.679; N 1.599 0.344 1.153; C 1.928 1.711 1.471; H 3.575 -0.377 1.281; H 2.635 -0.509 2.774; H 2.301 -1.602 1.421; H 2.917 1.992 1.081; H 1.938 1.888 2.556; H 1.208 2.410 1.033; C 0.259 1.070 -2.922; N -0.053 1.283 -1.534; C -0.556 2.612 -1.292; H -0.624 1.215 -3.561; H 1.029 1.774 -3.270; H 0.630 0.059 -3.078; H 0.188 3.383 -1.542; H -1.459 2.818 -1.885; H -0.831 2.753 -0.241; C -2.803 -0.798 1.124; N -1.686 0.108 1.072; C -1.820 1.185 2.020; H -3.747 -0.282 0.894; H -2.914 -1.244 2.123; H -2.674 -1.604 0.404; H -2.705 1.805 1.813; H -1.913 0.809 3.049; H -0.947 1.845 2.004"}}, {"species": "Nb(NtBu)H(NMe2)2", "name": "(tert-butylimido)bis(dimethylamido)hydridoniobium", "formula": "C8H22N3Nb", "spin": "singlet", "starts_relaxed": {"by the learned potential": 32, "by DFT, until clearly higher": 2}, "in_PBE0-D3(BJ)": {"bonds_to_the_centre": [{"ligand": "NtBu", "count": 1, "distances_Å": {"Nb–N": 1.743}, "bond_order": 2.14, "relaxed_force_constant_N_per_m": 709, "ligand's_intrinsic_charge_e": -0.32}, {"ligand": "H", "count": 1, "distances_Å": {"Nb–H": 1.805}, "bond_order": 0.78, "relaxed_force_constant_N_per_m": 164, "ligand's_intrinsic_charge_e": -0.34}, {"ligand": "NMe2", "count": 2, "distances_Å": {"Nb–N": 1.987}, "bond_order": 0.97, "relaxed_force_constant_N_per_m": 308, "ligand's_intrinsic_charge_e": -0.28}], "angles_degrees": {"H–Nb–N": [104, 108, 109], "N–Nb–N": [108, 119]}, "centre's_charge_e": {"intrinsic": 1.22, "Bader": 2.27}, "dipole_moment_D": 2.49, "highest_filled_level_eV": -6.38, "orbital_gap_eV": 5.8, "zero_point_energy_kJ_per_mol": 777.4, "entropy_at_298_K_J_per_mol_K": 565, "strongest_harmonic_infrared_bands_[cm⁻¹,km/mol]": [[985, 172], [1291, 136], [1324, 351], [1721, 287], [2984, 408]], "atoms_Å": "Nb 0.000 0.000 0.000; C 0.188 -3.937 0.295; C -0.311 -3.047 -0.843; C 0.518 -3.293 -2.103; C -1.784 -3.335 -1.127; N -0.171 -1.675 -0.452; H 1.236 -3.724 0.513; H 0.095 -4.992 0.027; H -0.393 -3.756 1.201; H 0.420 -4.331 -2.431; H 1.573 -3.090 -1.912; H 0.183 -2.637 -2.908; H -2.149 -2.683 -1.921; H -1.921 -4.374 -1.436; H -2.387 -3.158 -0.235; H -0.549 0.895 -1.468; C 2.337 1.625 0.843; N 1.935 0.362 0.266; C 3.065 -0.514 0.074; H 1.481 2.292 0.983; H 3.046 2.151 0.192; H 2.816 1.492 1.823; H 2.740 -1.463 -0.349; H 3.800 -0.066 -0.608; H 3.580 -0.716 1.023; C -2.162 -0.509 2.198; N -1.270 0.364 1.478; C -1.279 1.708 2.008; H -2.126 -1.512 1.778; H -1.891 -0.568 3.262; H -3.197 -0.147 2.145; H -0.636 2.373 1.421; H -2.286 2.141 1.970; H -0.935 1.745 3.051"}}, {"species": "MeN=CH2", "name": "N-methylmethanimine", "formula": "C2H5N", "smiles": "C=NC", "spin": "singlet"}], "run_times": ["search over shapes, conformers and spins, with the learned potential OrbMol-v2, 3 runs (8 to 42 atoms): 23 to 561 s each on 4 vCPUs (AMD EPYC).", "PBE0-D3(BJ) relaxations and vibrations, in the DFT code, 2 runs (34 to 42 atoms): 448 to 876 s each on 16 vCPUs (AMD EPYC, Intel Xeon).", "single points in four functionals, with PBE0's charges and bond orders, in the DFT code, 3 runs (34 to 42 atoms): 189 to 439 s each on 16 vCPUs (AMD EPYC).", "PBE0-D3(BJ) relaxations and vibrations, in the DFT code (8 atoms): 34 s on 4 vCPUs (AMD EPYC).", "single points in four functionals, with PBE0's charges and bond orders, in the DFT code (8 atoms): 23 s on 4 vCPUs (AMD EPYC).", "PBE0 single points without and with spin–orbit coupling, in the DFT code, 3 runs (34 to 42 atoms): 43 to 50 s each on 16 vCPUs (AMD EPYC).", "CCSD(T) in a triple-zeta basis, and MP2 in a quadruple-zeta one, in the DFT code, 3 runs (34 to 42 atoms): 60 to 178 s each on one H200.", "PBE0 single points without and with spin–orbit coupling, in the DFT code (8 atoms): 4 s on 4 vCPUs (AMD EPYC).", "CCSD(T) in a triple-zeta basis, and MP2 in a quadruple-zeta one, in the DFT code (8 atoms): 6 s on 8 vCPUs (AMD EPYC).", "search for the saddle point, with the learned potential OrbMol-v2 (42 atoms): 3,661 s on 4 vCPUs (AMD EPYC).", "PBE0-D3(BJ) saddle search and vibrations, in the DFT code (42 atoms): 1,870 s on 16 vCPUs (Intel Xeon)."]}